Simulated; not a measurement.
{"formula": "Ni3RuSi2", "space_group": "Pmc2_1", "property": "band gap", "method": {"name": "HSE06, without phonons or spin–orbit coupling", "program": "dft", "known_error": "In our tests HSE06 closed several narrow gaps, of up to 0.3 eV, and an optical one of 0.75 eV. A zero can also be false where the real crystal has a lower symmetry."}, "structure": {"cell": {"a": 3.601, "b": 6.882, "c": 5.538}, "sites": [["Ni", "2a", 0, 0.0732, 0], ["Ni", "2a", 0, 0.3024, 0.3926], ["Ni", "2b", 0.5, 0.1849, 0.6869], ["Ru", "2b", 0.5, 0.4332, 0.0719], ["Si", "2a", 0, 0.374, 0.7901], ["Si", "2b", 0.5, 0.124, 0.2836]], "relaxed_in": "r²SCAN", "starting_structure": "a calculated one from the Alexandria database"}, "values": {"band_gap_eV": 0.0}, "ground_state": {"method": "r²SCAN", "program": "dft", "energy_above_hull_meV_per_atom": 0, "band_gap_eV": 0.0, "magnetic_order": "none"}, "run_times": {"this_property": ["HSE06 single point with band energies (12 atoms, 108 k-points, bands at 17 k-points): 5.6 min on 16 vCPUs (AMD EPYC)."]}}